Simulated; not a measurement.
{"fragment": "SiFI", "formula": "SiFI", "face": "CoSi₂(111)", "about": "Part of a network of reactions for the thermal atomic layer deposition of CoSi2 on itself. The slab was cut from the crystal at rev-vdW-DF2's lattice (a = 5.349 Å), and is 10.7 Å thick, with its lowest 50% of atoms held and Si outermost. In rev-vdW-DF2 it had the lowest surface energy of 18 endings of 9 low-index faces that aren't polar, each in its smallest cell, at chemical potentials midway between those of the film's equilibria with its two neighbouring solids. In rev-vdW-DF2's tests of this slab with Cl, CO and an adatom, a finer k-mesh than the energies' moved an energy of adsorption by up to 0.02 eV (1.6%), a wider cell (where the site was the same) by 0.01 eV (1.2%), and more held layers by 0.09 eV (7.5%), where the percentages are of those energies' mean size.", "method": "Plane-wave PAW DFT. rev-vdW-DF2 made the structures and vibrations, from starts that learned potentials proposed, and r²SCAN+rVV10, optB88-vdW and RPBE are single points on those structures. optB88-vdW is close kin to rev-vdW-DF2, so their agreement shows little, and RPBE has no dispersion, so it binds large fragments too weakly. A star marks what is adsorbed. Each fragment is alone in its cell on a clean face, where a film that grows is crowded and rough. Energies are electronic, with no zero-point energy unless they say so. The slab is Co36Si72, with its lowest 54 atoms held, in a cell of 1.12 nm² by 27.5 Å, with a dipole correction. Its k-mesh is 2×2 shifted for structures and 3×3 shifted for energies, which are extrapolated from a Gaussian smearing of 0.2 eV. Each energy had a search for lower electronic states. rev-vdW-DF2's also tested for a magnet, and the other methods have spin only where it found one. Free molecules and solids were relaxed in rev-vdW-DF2 too, in cells and meshes of their own, and each method has one cutoff for them and the slab. Atoms count as bonded within 1.22 times the sum of their covalent radii plus 0.1 Å, and hollows of different stacking aren't told apart. Wavenumbers are with the slab held still, so by the reduced mass the stretch of a bond to one of its atoms is too low, by up to about half where that atom is much the lighter.", "search": "The learned potential PET-MAD relaxed 112 starts, which were made by docking it at random sites. It then tried 64 changes to the lowest. Another learned potential relaxed 144 more starts. DFT relaxed 3 of the proposed structures.", "known_errors": ["Against 9 binding energies of H, O and small molecules on Ru, Rh and Ir, derived from measurements, the mean absolute error was 0.33 eV (29% of the mean size) in rev-vdW-DF2, 0.49 (43%) in r²SCAN+rVV10, 0.33 (29%) in optB88-vdW and 0.29 (25%) in RPBE. In rev-vdW-DF2, all of them were too strong. RPBE's error is mostly that of NH₃ and two alkanes, which it binds too weakly or not at all. In rev-vdW-DF2, 7 differences between them of over 0.2 eV (0.61 on average) were 25% off, and 100% had the right sign. So rev-vdW-DF2 missed our pass mark (0.2 eV and 25%, with differences under 50% off and 85% right in sign). Trends between faces are barely tested. No measured case had a halogen, a precursor or a large ligand, or was on Mo or a compound.", "A random 75 early fragments were searched again, about three times as hard and from another seed. In rev-vdW-DF2 that found a state over 0.1 eV lower (3% of a mean formation energy) in 6 of them, by at most 0.8 eV. The larger ones among them had had about 50 to 65 starts on PET-MAD, where later ones have 112."], "first_starts_that_became_something_else_on_PET-MAD": {"SiF* + I*": 13, "SiI* + F*": 6, "F* + I* + Si*": 1}, "formation_energy_eV": {"reaction": "HF(g) + SiH4(g) + HI(g) → SiFI* + 3 H2(g)", "rev-vdW-DF2": -2.76, "r²SCAN+rVV10": -3.02, "optB88-vdW": -2.77, "RPBE": -2.02, "range": "1.00 eV, 38% of their mean size (0.26 eV without RPBE)", "signs": "agree"}, "in_rev-vdW-DF2": {"bonded": "Si to 1 Co and 1 Si", "bonds_to_the_slab_Å": {"Si2–Co(s)": [2.2], "Si2–Si(s)": [2.38]}, "own_bonds_Å": {"F1–Si2": 1.62, "Si2–I3": 2.48}, "bader_charge_e": 0.06, "bader_charges_e": {"F1": -0.86, "Si2": 1.36, "I3": -0.44}, "work_function_eV": {"clean": 5.15, "with_it": 5.18}, "d_band_centre_of_the_bonded_atoms_when_clean_eV": -1.26, "largest_move_of_a_slab_atom_Å": 0.18, "wavenumbers_cm-1": "18 27 72 101 186 206 215 414 813", "poses_and_their_eV_above_it_on_the_structures_mesh": [["Si to 1 Co and 1 Si", 0.0], ["Si to 1 Co and 2 Si; I to 1 Co and 2 Si", 0.18]], "structure_Å": "F1 0.00 0.00 2.59; Si2 -0.65 -1.12 1.62; I3 -1.77 -2.60 3.26; Co(s) -1.15 -0.87 -0.51; Si(s) 0.90 -2.07 0.08"}, "run_times": ["a search for a fragment's poses with the learned potential PET-MAD (111 atoms): 636 s on 16 vCPUs (AMD EPYC).", "relaxations with a learned potential, and not DFT (111 atoms): 19 s on one shared H100.", "rev-vdW-DF2 relaxation of a slab, 4 runs (108 to 111 atoms): 32 to 233 s each on 16 vCPUs (AMD EPYC, Intel Xeon).", "rev-vdW-DF2 single point on a slab, with a search for lower electronic states, 3 runs (108 to 111 atoms): 19 to 355 s each on 16 vCPUs (AMD EPYC).", "r²SCAN+rVV10 single point on a slab, with a search for lower electronic states, 2 runs (108 to 111 atoms): 115 to 164 s each on 16 vCPUs (AMD EPYC).", "optB88-vdW single point on a slab, with a search for lower electronic states, 2 runs (108 to 111 atoms): 45 to 46 s each on 16 vCPUs (AMD EPYC).", "RPBE single point on a slab, with a search for lower electronic states, 2 runs (108 to 111 atoms): 34 to 49 s each on 16 vCPUs (AMD EPYC).", "rev-vdW-DF2 force constants of an adsorbate by finite differences in the DFT code (111 atoms): 263 s on 16 vCPUs (AMD EPYC)."]}